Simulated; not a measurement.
{"formula": "Zr6CrAl2", "space_group": "P-62m", "property": "Bader charges", "method": {"name": "r²SCAN, with Bader's analysis of the density", "program": "our DFT code", "known_error": "In our tests on over 100 crystals, our DFT code's and VASP's mean charges of an element differed by 0.01 e in the median, and by about 0.3 e at most, in perchlorates, where our DFT code's match a calculation with all the electrons."}, "notes": ["Sites are numbered by element in the order of the structure's list, and are given only where an element's atoms differ by 0.05 e or more.", "A Bader charge is not an oxidation state: in a salt it's usually smaller, and in an alloy it also counts how the atoms share the space.", "Our own script averages the atoms' charges, and gives any maximum of the density on a bond between two like atoms of a non-metal or metalloid to those atoms.", "Electrons between the atoms, as in an electride, count as an atom's unless the density has a maximum there.", "The remaining notes are on the crystal's structure and ground state.", "r²SCAN puts the magnetic metals Cr, Fe and Co too low in energy beside many of their compounds, so one that has been made can seem unstable, most of all where that element is among its competing phases.", "r²SCAN can give a metal moments that are too large, or that the real one lacks, and can choose the wrong order."], "values": {"mean_charges_e": {"Zr": 0.77, "Cr": -1.67, "Al": -1.48}, "charges_of_unlike_sites_e": {"Zr1": 0.84, "Zr2": 0.7}, "mean_basin_volumes_Å3": {"Zr": 19.1, "Cr": 22.7, "Al": 25.5}}, "structure": {"cell": {"a": 7.978, "c": 3.423}, "sites": [["Zr", "3f", 0.3921, 0, 0], ["Zr", "3g", 0.7374, 0, 0.5], ["Cr", "1a", 0, 0, 0], ["Al", "2d", "1/3", "2/3", 0.5]], "relaxed_in": "r²SCAN", "starting_structure": "a calculated one from the Alexandria database"}, "ground_state": {"method": "r²SCAN", "program": "our DFT code", "energy_above_hull_meV_per_atom": 80, "magnetic_order": "antiferromagnetic"}, "run_times": {"this_property": ["Our DFT code, r²SCAN single point with Bader charges (18 atoms, 240 k-points, spin-polarised): 87 s on 16 vCPUs (Intel Xeon)."]}}